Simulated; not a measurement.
{"formula": "Pb7SnTe8", "space_group": "Fm-3m", "property": "core-level shift in X-ray photoemission", "of": {"line": "Pb 4f", "reference": "lead, in space group 225"}, "method": {"name": "r²SCAN without spin–orbit coupling, with a core electron taken out of one atom in a supercell of 64 atoms, and the valence electrons relaxed (ΔSCF). Our own script subtracts the reference crystal's result", "program": "VASP 6.6.1, with our DFT code and pydefect 0.10.1 for a charged supercell's images", "known_error": "In our tests on 31 lines of mostly covalent crystals with a gap and no oxygen or halogen, it missed the measured shifts by 0.3 eV on average, usually too high, and by about 0.9 in diamond, AlN and ZnS, while in ionic oxides most shifts were about 1 eV too high."}, "notes": ["The hole leaves the supercell charged. The screening part includes a correction of +0.06 eV for its periodic images, with the electrons' permittivity of 25.5 that our DFT code gives in r²SCAN.", "Counted from the valence band's top, as the known error's measurements of such crystals are too, a shift tells as much of that top as of the atom's charge. Counted from the Fermi level, as most spectra are, the line would lie higher by up to that top's real distance from the conduction band. The top is r²SCAN's, whose error differs between kinds of state, so a small shift between two crystals with unlike tops may be the functional's.", "If the valence band's top is mainly of the p states of Te, spin–orbit coupling would raise it, and the shift with it, by tenths of an eV.", "The sites of Pb are numbered as the structure lists them, and a value without a site is the mean over its atoms.", "A positive shift is a higher binding energy than the reference's. The initial-state part is from the level's depth in the ground state, and the screening part is positive where the hole is screened less well than in the reference. Satellites, vibrations and surfaces are left out.", "The level's depth is from the crystal's own cell, and the screening part from two runs of the supercell with the same settings, with the hole and without. There the hole's atom is a species of its own, and the others may have softer PAW files.", "The reference was calculated at its measured structure.", "The remaining notes are on the crystal's structure and ground state.", "Without spin–orbit coupling, the gap in r²SCAN+rVV10 of a compound of Pb, Bi or Po can be far wider than the real one, as it is in PbTe and Bi₂Te₃.", "With spin–orbit coupling a gap in r²SCAN+rVV10 is usually too narrow, so it needn't be nearer the real one than the gap without."], "values": {"binding_energy_from_the_valence_band_top_eV": 137.47, "binding_energy_shift_eV": 0.57, "initial_state_part_eV": 0.04, "screening_part_eV": 0.52, "binding_energy_from_the_valence_band_top_by_site_eV": {"Pb1": 137.47, "Pb2": 137.46}, "binding_energy_shift_by_site_eV": {"Pb1": 0.57, "Pb2": 0.56}, "initial_state_part_by_site_eV": {"Pb1": 0.09, "Pb2": 0.04}, "screening_part_by_site_eV": {"Pb1": 0.49, "Pb2": 0.53}, "counted_from": "the valence band's top", "reference_counted_from": "the Fermi level"}, "structure": {"cell": {"a": 12.943}, "sites": [["Pb", "4a", 0, 0, 0], ["Pb", "24d", 0, 0.25, 0.25], ["Sn", "4b", 0.5, 0.5, 0.5], ["Te", "8c", 0.25, 0.25, 0.25], ["Te", "24e", 0.2527, 0, 0]], "relaxed_in": "r²SCAN+rVV10", "starting_structure": "an ordered model of a disordered alloy, made by putting other elements into a structure from the Materials Project or the Crystallography Open Database and relaxing it with the learned potential PET-OMat"}, "ground_state": {"method": "r²SCAN+rVV10", "program": "our DFT code", "energy_above_hull_meV_per_atom": 2, "magnetic_order": "none"}, "run_times": {"this_property": ["Our DFT code, r²SCAN DFPT permittivity and Born charges with their ground state (16 atoms, 4×4×4 k-mesh, 7×7×7 k-mesh for the density and further k-points of its own for the field's response): 85 s on 16 vCPUs (AMD EPYC).", "pydefect, image-charge correction: 2 s on 4 vCPUs (Intel Xeon).", "Its runs, timed or not, include those on its reference."]}}